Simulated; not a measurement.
{"formula": "Ba6N3HCl2", "space_group": "P-3m1", "property": "phonon spectrum", "method": {"name": "harmonic phonons by finite displacements in r²SCAN+rVV10", "program": "The DFT code for the forces and phonopy 4.13 for the interpolation, with our own scripts for the force constants and sums", "known_error": "In our tests of r²SCAN on insulators without moments, the highest optical frequency at Γ, without any longitudinal shift, was typically 1.3% from the measured one (91 crystals) and the entropy at 298 K 1.2% (62), with nine in ten within about 6 and 4%, but one soft polar mode was 30% too low."}, "notes": ["The force constants are from frozen waves at 4 distinct wavevectors, on a superlattice that is at least 8 Å across.", "The LO–TO splitting is from Born charges and ε∞ found by perturbation theory with r²SCAN.", "The optical frequencies at Γ are without the shift of the longitudinal modes.", "On a superlattice under 10 Å across the displacements may be off by 5% or more, since it has few of the long waves on which they rest.", "The sums over the modes are given whether or not the crystal survives to each temperature, and leave out anharmonicity and thermal expansion.", "An instability between the calculated wavevectors could be missed, as could a weak one to a uniform strain.", "The Debye temperature is that of a Debye spectrum with the same mean frequency, and can lie far from the usual one, which rests on the sound waves.", "The dispersion's lines are in the reciprocal axes of the conventional cell, and run from Γ up to the wave that doubles the primitive cell. A point with * is interpolated, which is least sure for the lowest branches, and can make a real mode imaginary. At ζ = 0 the longitudinal modes have their shift for that direction. On a superlattice under 10 Å across, a low mode with * can be off by half or more, as one was in our test of HfVGe.", "The remaining notes are on the crystal's structure and ground state.", "The gap in r²SCAN+rVV10 is typically 20 to 30% too narrow, by our tests."], "values": {"has_imaginary_modes": false, "highest_frequency_cm-1": 801, "optical_frequencies_at_gamma_cm-1": [24, 24, 28, 28, 49, 59, 60, 60, 61, 61, 67, 67, 92, 92, 99, 99, 127, 132, 132, 133, 149, 151, 151, 155, 155, 166, 213, 363, 421, 425, 492, 492, 770], "highest_longitudinal_frequency_at_gamma_cm-1": 801, "frequencies_at_zone_boundary_cm-1": {"A": [15, 15, 16, 16, 25, 29, 29, 32, 60, 60, 62, 62, 66, 67, 67, 93, 93, 97, 97, 123, 133, 133, 140, 147, 149, 149, 156, 156, 209, 213, 421, 421, 428, 492, 492, 799], "L": [53, 55, 61, 65, 70, 71, 71, 76, 79, 84, 85, 88, 109, 110, 116, 116, 119, 124, 130, 134, 136, 137, 139, 144, 147, 151, 152, 153, 166, 169, 334, 365, 368, 507, 610, 641], "M": [53, 55, 60, 65, 65, 72, 75, 78, 80, 83, 84, 85, 108, 111, 116, 116, 119, 126, 128, 132, 135, 138, 139, 146, 146, 151, 151, 153, 166, 170, 334, 365, 368, 507, 610, 641]}, "dispersion_cm-1": {"(ζ, 0, 0)": {"ζ = 0": [0, 0, 0, 24, 24, 28, 28, 49, 59, 60, 60, 61, 63, 67, 67, 92, 99, 99, 107, 127, 132, 133, 147, 149, 151, 151, 155, 166, 213, 344, 363, 421, 425, 492, 551, 770], "ζ = 1/4*": [41, 42, 43, 45, 46, 50, 67, 68, 71, 72, 76, 80, 98, 101, 106, 108, 109, 121, 125, 128, 133, 138, 144, 145, 147, 155, 157, 271, 278, 288, 334, 346, 364, 496, 621, 676], "ζ = 1/2": [53, 55, 60, 65, 65, 72, 75, 78, 80, 83, 84, 85, 108, 111, 116, 116, 119, 126, 128, 132, 135, 138, 139, 146, 146, 151, 151, 153, 166, 170, 334, 365, 368, 507, 610, 641]}, "(ζ, ζ, 0)": {"ζ = 0": [0, 0, 0, 24, 24, 28, 28, 49, 59, 60, 60, 61, 63, 67, 67, 92, 99, 99, 107, 127, 132, 133, 147, 149, 151, 151, 155, 166, 213, 344, 363, 421, 425, 492, 551, 770], "ζ = 1/3*": [66, 68, 68, 69, 75, 75, 82, 82, 85, 109, 109, 109, 111, 113, 113, 114, 118, 118, 129, 131, 131, 134, 149, 149, 152, 160, 160, 260, 260, 262, 265, 266, 266, 557, 557, 627], "ζ = 1/2": [53, 55, 60, 65, 65, 72, 75, 78, 80, 83, 84, 85, 108, 111, 116, 116, 119, 126, 128, 132, 135, 138, 139, 146, 146, 151, 151, 153, 166, 170, 334, 365, 368, 507, 610, 641]}, "(0, 0, ζ)": {"ζ = 0": [0, 0, 0, 24, 24, 28, 28, 49, 59, 60, 60, 61, 61, 67, 67, 92, 92, 99, 99, 127, 132, 132, 135, 149, 151, 151, 155, 155, 209, 213, 421, 421, 428, 492, 492, 801], "ζ = 1/4*": [8, 8, 14, 21, 21, 28, 28, 41, 60, 60, 61, 61, 63, 67, 67, 92, 92, 98, 98, 125, 132, 132, 138, 148, 150, 150, 155, 155, 209, 213, 421, 421, 428, 492, 492, 800], "ζ = 1/2": [15, 15, 16, 16, 25, 29, 29, 32, 60, 60, 62, 62, 66, 67, 67, 93, 93, 97, 97, 123, 133, 133, 140, 147, 149, 149, 156, 156, 209, 213, 421, 421, 428, 492, 492, 799]}}, "density_of_states": {"bin_width_cm-1": 40, "percent_of_modes": [2, 24, 21, 26, 3, 3, 2, 3, 6, 2, 0, 0, 2, 1, 1, 3, 1, 0, 0, 0]}, "mean_frequency_cm-1": 173, "mean_frequency_by_element_cm-1": {"Ba": 89, "N": 236, "H": 582, "Cl": 130}, "debye_temperature_of_the_mean_frequency_K": 332, "widest_gap_cm-1": 64, "branch_groups": [{"branches": 33, "range_cm-1": [0, 428], "kinetic_energy_percent": {"Ba": 55, "N": 27, "Cl": 18}}, {"branches": 3, "range_cm-1": [492, 801], "kinetic_energy_percent": {"H": 97}}], "zero_point_energy_meV_per_atom": 32.2, "vibrational_free_energy_meV_per_atom": {"50 K": 31, "100 K": 26, "200 K": 2, "298 K": -31, "600 K": -177, "1000 K": -430}, "vibrational_entropy_J_per_K_mol_atoms": {"50 K": 5.9, "100 K": 15.3, "200 K": 28.6, "298 K": 37.5, "600 K": 54.1, "1000 K": 66.6}, "isochoric_heat_capacity_J_per_K_mol_atoms": {"50 K": 10.0, "100 K": 16.8, "200 K": 21.3, "298 K": 22.9, "600 K": 24.4, "1000 K": 24.7}, "isochoric_specific_heat_at_298_K_J_per_g_K": 0.293, "mean_on_site_force_constant_N_per_m": {"Ba": 75, "N": 54, "H": 21, "Cl": 37}, "rms_displacement_along_one_axis_at_298_K_Å": {"Ba": 0.109, "N": 0.14, "H": 0.192, "Cl": 0.128}, "rms_displacement_along_one_axis_at_0_K_Å": {"Ba": 0.041, "N": 0.079, "H": 0.172, "Cl": 0.063}, "rms_displacement_by_axis_at_298_K_Å": {"Ba": {"c": 0.107, "perpendicular to c": 0.11}, "N": {"c": 0.154, "perpendicular to c": 0.133}, "H": {"c": 0.178, "perpendicular to c": 0.199}, "Cl": {"c": 0.113, "perpendicular to c": 0.135}}}, "structure": {"cell": {"a": 4.046, "c": 22.015}, "sites": [["Ba", "2c", 0, 0, 0.2792], ["Ba", "2d", "1/3", "2/3", 0.0672], ["Ba", "2d", "1/3", "2/3", 0.5861], ["N", "1a", 0, 0, 0], ["N", "2d", "1/3", "2/3", 0.346], ["H", "1b", 0, 0, 0.5], ["Cl", "2d", "1/3", "2/3", 0.8268]], "relaxed_in": "r²SCAN+rVV10", "starting_structure": "a calculated one, made by putting other elements into a structure from the Materials Project or the Crystallography Open Database and relaxing it with the learned potential PET-OMat"}, "ground_state": {"method": "r²SCAN+rVV10", "program": "dft", "energy_above_hull_meV_per_atom": 7, "magnetic_order": "none"}, "notes_on_the_results": {"notes": ["The zone's boundary is listed only where a wave doubles the cell. The softest mode there has 89% of its kinetic energy on Ba, and moves the atoms mostly perpendicular to c. Ba moves furthest."]}, "run_times": {"this_property": ["r²SCAN+rVV10 single point (12 atoms, 128 k-points): 30 s on 4 vCPUs (Intel Xeon).", "r²SCAN+rVV10 single point, 46 runs: from 12 s (12 atoms, 128 k-points) to 72 s (24 atoms, 64 k-points) on 16 vCPUs, summing to 26 min.", "r²SCAN DFPT permittivity and Born charges with their ground state (12 atoms, 144 k-points, further k-points of its own for the field's response): 23 s on 16 vCPUs (Intel Xeon).", "phonopy, phonon spectrum and thermal properties from given force constants (12 atoms): 3 s on 4 vCPUs (AMD EPYC).", "phonopy, phonon density of states from given force constants (12 atoms): 2 s on 4 vCPUs (AMD EPYC).", "phonopy, phonon dispersion from given force constants (12 atoms): 1 s on 4 vCPUs (AMD EPYC).", "Together these used 7.2 vCPU-hours."]}}